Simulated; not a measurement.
{"formula": "LiUF4", "space_group": "C2/c", "property": "effective masses", "method": {"name": "r²SCAN+U without spin–orbit coupling or phonons, as the bare bands' conductivity masses, averaged over each edge's carriers at 300 K", "program": "The DFT code and BoltzTraP2 26.3.1"}, "notes": ["A carrier's mass is the harmonic mean over directions.", "The distance to the next band is the least at one k-point, among the states within 0.1 eV of the edge.", "The moments are held in their order, which a real crystal may have lost at 300 K. Another order, even of nearly the same energy, can halve or double a heavy mass.", "Values are capped at 50 mₑ. A heavier mass is only rough, and the interpolation's noise can make it far too light.", "These masses can depend strongly on the U, and with the same U two codes differed by a quarter in one of our tests. Real carriers in such a crystal may hop as small polarons, which are left out.", "In reality an actinide's 5f bands are much changed by spin–orbit coupling and by correlation, which are left out, so the figures for any edge that is made of them are only a rough guide.", "The remaining notes are on the crystal's structure and ground state.", "The ground state's moments on uranium are the spins alone, without the orbital moments that spin–orbit coupling brings. The real moments on uranium, and their order, may be quite different, or they may vanish.", "In our tests on UO₂, CeO₂ and CeF₃, the gap in r²SCAN+U was about 1 to 3 eV too narrow (against the measured gaps in Chen and Kaltsoyannis, J. Phys. Chem. C 126, 11426, 2022; Lukens et al., Chemical Science, 2023; and Itoh et al., Journal of Luminescence, 2009).", "With spin–orbit coupling a gap in r²SCAN+U is usually too narrow, so it needn't be nearer the real one than the gap without.", "r²SCAN+U can choose the wrong magnetic order, or give one to a crystal that really has none."], "caution": "Some of these results are doubtful; see the notes after them.", "values": {"electron_mass_mₑ": 0.75, "electron_masses_by_direction_mₑ": {"at 9° from c": 0.72, "along b": 0.74, "at 9° from the normal to the bc plane": 0.78}, "electron_density_of_states_mass_mₑ": 0.7, "effective_density_of_conduction_states_at_300_K_per_cm3": 1.5e+19, "distance_to_the_next_conduction_band_of_its_spin_eV": 0.15, "hole_mass_mₑ": "over 50", "hole_masses_by_direction_mₑ": {"at 3° from the normal to the bc plane": "over 50", "at 3° from c": "over 50", "along b": "over 50"}, "hole_density_of_states_mass_mₑ": 45, "effective_density_of_valence_states_at_300_K_per_cm3": 7.5e+21, "distance_to_the_next_valence_band_of_its_spin_eV": 0.0}, "structure": {"cell": {"a": 7.44, "b": 11.658, "c": 5.238, "beta": 133.83}, "sites": [["Li", "4e", 0, 0.1177, 0.25], ["U", "4e", 0, 0.6274, 0.25], ["F", "8f", 0.1473, 0.2036, 0.127], ["F", "8f", 0.2287, 0.4563, 0.3226]], "relaxed_in": "r²SCAN+U (U = 1 eV on uranium)", "starting_structure": "a calculated one from the Alexandria database"}, "ground_state": {"method": "r²SCAN+U", "program": "dft", "energy_above_hull_meV_per_atom": 48, "magnetic_order": "antiferromagnetic"}, "notes_on_the_results": {"notes": ["Holes: 89 mₑ at 3° from the normal to the bc plane, 300 at 3° from c and 52000 along b, with a harmonic mean of 210. Their density-of-states mass, with all bands and valleys, is 44.7 mₑ. At the edge's own wavevector, the next band of its spin lies 0.01 eV lower. Among the states within 0.1 eV of the edge, that vertical distance falls to zero.", "The magnetic cell is twice as large as the crystal's primitive cell. That folds the bands, so the next band can be the same one, brought from another wavevector."], "on_the_method": {"known_error": "We have no test on magnets or on bands as narrow as its holes', whose masses depend strongly on the functional and the U, and whose real carriers often hop as small polarons."}}, "run_times": {"this_property": ["r²SCAN+U single point with band energies, 6 runs (24 atoms, 128 k-points, spin-polarised): from 50 s (bands at 58 k-points) to 6.2 min (bands at 320 k-points) on 16 vCPUs (Intel Xeon), summing to 17 min.", "BoltzTraP2, band interpolation and Boltzmann transport (24 atoms, 20 bands, 214 irreducible k-points): 8 s on 4 vCPUs (AMD EPYC).", "Together these used 4.5 vCPU-hours."]}}